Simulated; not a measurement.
{"formula": "EuPd2Pt3", "space_group": "P6/mmm", "property": "plasma frequency and Fermi velocity", "method": {"name": "r²SCAN", "program": "The DFT code and BoltzTraP2 26.3.1", "known_error": "In our tests on 28 metals, its plasma frequencies missed the measured ones by 13% in the median and were mostly too high, most of all in the magnets Fe and FeSn, at 1.7 and 2.6 times the measured."}, "notes": ["BoltzTraP2 interpolated the bands from 8092 irreducible k-points. The sums over the Fermi surface are at 300 K, without spin–orbit coupling. The plasma frequency is Drude's, unscreened. All electrons are taken to have one mean free path λ, which isn't calculated. Correlations that make electrons heavier are left out.", "These are the figures of the magnetic order that is given, and can change much with that order.", "The remaining notes are on the crystal's structure and ground state.", "r²SCAN puts Eu's filled 4f levels too high, which narrows the gap of a compound of divalent Eu or closes it, and its volume can be 5% too small. It also binds trivalent Eu too weakly, by about 0.6 eV for each Eu atom beyond its usual error, in our test against measurement.", "r²SCAN can choose the wrong magnetic order in a metal."], "caution": "The crystal's structure or ground state is in some doubt; see the notes after the results.", "structure": {"cell": {"a": 5.352, "c": 4.419}, "sites": [["Eu", "1a", 0, 0, 0], ["Pd", "2c", "1/3", "2/3", 0], ["Pt", "3g", 0.5, 0, 0.5]], "relaxed_in": "r²SCAN", "starting_structure": "a calculated one from the Open Quantum Materials Database"}, "values": {"plasma_frequency_eV": 3.9, "rms_fermi_velocity_1e5_m_per_s": 2.95, "resistivity_times_mean_free_path_1e-16_ohm_m2": 11.6, "lowest_plasma_frequency_eV": 3.57, "highest_plasma_frequency_eV": 4.48, "resistivity_times_mean_free_path_along_best_axis_1e-16_ohm_m2": 8.66, "resistivity_times_mean_free_path_along_worst_axis_1e-16_ohm_m2": 14.0}, "ground_state": {"method": "r²SCAN", "program": "dft", "energy_above_hull_meV_per_atom": 0, "magnetic_order": "antiferromagnetic", "kind_of_order_is_decided_in_this_method": false}, "notes_on_the_results": {"notes": ["The plasma frequency is 3.57 eV in the ab plane and 4.48 along c, with a root mean square of 3.90. On their own k-mesh, these sums have 1.22 states per eV and atom at the Fermi level.", "The resistivity times λ is 14.0 × 10⁻¹⁶ Ω m² in the ab plane and 8.66 along c, with a harmonic mean of 11.6.", "The remaining notes are on the crystal's structure and ground state.", "The magnetic order is undecided, since the lowest states are too close to rank with confidence."]}, "run_times": {"this_property": ["r²SCAN single point with band energies, 43 runs (12 atoms, 600 k-points, spin-polarised): from 79 s (bands at 363 k-points) to 4.8 min (bands at 305 k-points) on 16 vCPUs, summing to 2.0 h.", "BoltzTraP2, band interpolation and Boltzmann transport, 5 runs (12 atoms, 26 bands): from 9 s (163 irreducible k-points) to 77 s (2,902 irreducible k-points) on 4 vCPUs (AMD EPYC), summing to 2.1 min.", "BoltzTraP2, band interpolation and Boltzmann transport (12 atoms, 26 bands, 8,092 irreducible k-points): 4.1 min on 32 vCPUs (AMD EPYC).", "Together these used 34 vCPU-hours."]}}